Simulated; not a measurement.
{"formula": "SrZnF4", "space_group": "I4_1/a", "property": "point defect", "of": {"defect": "Zn on Sr's site"}, "method": {"name": "HSE06 supercell at one k-point, with the atoms held where r²SCAN left them after a search in PBEsol, and corrected for its size", "program": "VASP 6.6.1, with our DFT code for the band gap and the permittivities, and pydefect 0.10.1 for the correction"}, "notes": ["Charges from +2 to −2 were calculated, in a supercell of 60 atoms whose images lie 10.4 Å apart. There, at one mean-value k-point, away from Γ, VASP relaxed 19 defect structures with PBEsol, and then, with r²SCAN, the best at each charge that the defect held. A relaxation stops, often at its first step in the second functional, once it is predicted to gain under 4 meV more in the first or 8 meV in the second, and that gain is counted. One that runs out of steps may have up to 50 meV left. The size correction (after Kumagai and Oba) uses a static permittivity of 8.0 to 11.6 by axis.", "An electron that might trap itself beside it wasn't sought. This Zn has no valence electron left to give once the defect's charge is 0, so at +2 the further holes are on the host's atoms. Only the nearest neighbours are listed, so longer bonds may be left out.", "The remaining notes are on the crystal's structure and ground state.", "The gap of a halide in r²SCAN is typically 25 to 35% too narrow, by our tests."], "caution": "Some of these results are doubtful; see the notes after them.", "structure": {"origin_choice": 2, "cell": {"a": 5.445, "c": 11.635}, "sites": [["Sr", "4a", 0, 0.25, 0.125], ["Zn", "4b", 0, 0.25, 0.625], ["F", "16f", 0.1638, -0.0036, 0.7103]], "relaxed_in": "r²SCAN", "starting_structure": "a measured one from the Crystallography Open Database"}, "values": {"host_band_gap_eV": 7.6, "stable_charges": null, "transition_levels": [{"charges": "+2/+1", "above_valence_band_eV": null, "below_conduction_band_eV": null}, {"charges": "+1/0", "above_valence_band_eV": null, "below_conduction_band_eV": null}, {"charges": "0/-2", "above_valence_band_eV": null, "below_conduction_band_eV": null}]}, "ground_state": {"method": "r²SCAN", "program": "our DFT code", "energy_above_hull_meV_per_atom": 17, "magnetic_order": "none"}, "notes_on_the_results": {"notes": ["VASP then ran HSE06 on five of the defect's structures and on the perfect cell, with the atoms held. Those are the states that were stable in r²SCAN or might become so, and the hybrid hasn't tested any other charge. The valence-band top is the perfect cell's highest level, moved by r²SCAN's step from its k-point to the true top, and the gap of 7.6 eV is HSE06's by our DFT code.", "The study in r²SCAN has these doubts. At a charge of +1, but for the move of the valence-band top to HSE06's, holes are bound hardly more deeply than in the perfect crystal, if at all, and may lie on the host. So that charge isn't counted. At a charge of −2, but for the move of the conduction-band bottom to HSE06's, electrons are bound hardly more deeply than in the perfect crystal, if at all, and may lie on the host. So that charge isn't counted. Whether a charge more positive than 0 is stable isn't known, since that turns on an energy that this method can't give. Whether a charge more negative than 0 is stable isn't known, since that turns on an energy that this method can't give. The hybrid ran only on its structures, so a level beside a charge of +1 and −2 isn't settled here either.", "As the Fermi level rises through the gap, the defect's charge seems to go from +2 to +1, then 0, then −2. (+2/+1) isn't settled, and came out 0.52 eV above the valence-band top and 7.08 eV below the conduction-band bottom. (+1/0) isn't settled, and came out 0.79 eV above the valence-band top and 6.82 eV below the conduction-band bottom. (0/−2) isn't settled, and came out 6.54 eV above the valence-band top and 1.06 eV below the conduction-band bottom. It takes more than one electron at once (negative U), and there the charge −1 lies 0.37 eV higher.", "Counting from the valence-band top, the study from r²SCAN's energies, in the same gap, has (+2/+1) at 0.19 eV; (+1/0) at 0.93 eV; (0/−2) at 6.39 eV. Not all of that study's levels are settled.", "At a charge of 0, it has 8 F at 2.16 to 2.38 Å, where Sr had 8 F at 2.48 to 2.50 Å. At a charge of +1, with one unpaired electron and 97% of the atoms' spin on two F, it has 6 F at 1.99 to 2.12 Å, where Sr had 8 F at 2.48 to 2.50 Å (of which 2 F are now 3.12 to 3.22 Å away), and lies 0.5 Å off the site, and one F atom has moved 1.2 Å towards the defect's site. At a charge of −2, it has 8 F at 2.80 to 2.90 Å, where Sr had 8 F at 2.48 to 2.50 Å. At a charge of +2, it has 5 F at 1.99 to 2.08 Å, where Sr had 8 F at 2.48 to 2.50 Å (of which 3 F are now 2.82 to 2.88 Å away), and lies 0.7 Å off the site, and one F atom has moved 1.1 Å off its site, and two F have formed a bond of 1.42 Å.", "At a charge of +2, HSE06 leaves a force of 1.1 eV/Å, net of any in the perfect cell, on an atom, so that state might gain up to some tenths of an eV by relaxing.", "HSE06 often makes so wide a gap too narrow, by a few tenths of an eV or, in the widest, by over 2 eV, so levels may lie further from one edge or both than is given, and one just inside the true gap may be missed.", "Another form of this crystal is 2 meV per atom lower, so this one may be unstable to a distortion that this supercell can't hold."], "on_the_method": {"known_error": "This sort of defect wasn't checked systematically, but donors' levels deeper than 0.1 eV were 0.3 eV from measured ones on average, and anion vacancies' 0.5 eV."}}, "run_times": {"this_property": ["Our DFT code, r²SCAN single point (12 atoms, 75 k-points): 8 s on 4 vCPUs (AMD EPYC).", "Our DFT code, HSE06 single point with band energies (12 atoms, 32 k-points, bands at 1 k-point): 25 s on 16 vCPUs (AMD EPYC).", "Our DFT code, r²SCAN single point with band energies (12 atoms, 128 k-points, bands at 4 k-points): 9 s on 4 vCPUs (AMD EPYC).", "Our DFT code, r²SCAN DFPT Γ-point phonons, permittivity and Born charges with their ground state (12 atoms, 75 k-points, further k-points of its own for the field's response): 16 s on 16 vCPUs (AMD EPYC).", "pydefect, finite-size charge corrections, 23 runs: 2 to 4 s each on 4 vCPUs (AMD EPYC), summing to 60 s.", "Its runs, timed or not, include those on the perfect crystal, and the semilocal search for the defect's structures."]}}